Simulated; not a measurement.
{"material": "amorphous SiO₂/largely crystalline HfO₂ with an oxide layer of 50% Al and 50% Zr", "family": "dipole layers between amorphous silica and largely crystalline hafnia", "design": {"dopant": "Al", "codopant": "Zr", "share": 50}, "added_cations_1e14_per_cm2": {"Al": 3.63, "Zr": 3.63}, "method": "Learned potentials made this structure. NEP89 quenched the two films, and PET-MAD relaxed them, and then, with every mass set to 25 u, melted the middle of the stack at 5000 K, held it at 3200 K for 4.5 ps, cooled it to 1400 K in 9 ps and then to 100 K, and relaxed it. r²SCAN at 500 eV (PAW, Γ point, dipole correction) then relaxed it for up to 12 steps, towards 0.12 eV/Å. Atoms tagged 0 stayed where the potentials put them, and those tagged 2 moved as one body. The undoped stacks' and crystalline oxides' values were calculated beforehand in the DFT code, with the same PAW files. A threshold shift is the vacuum step of a blank, which is the same stack with a layer of HfO₂, less this stack's.", "check_against_measurements": "This method missed its check: for six elements, differences between mean shifts were 0.32 V off, where 0.25 was allowed and predicting no change gives 0.44. That supports a large change's direction, and not its size. The other quantities are unchecked. Measured with Al alone, in other stacks: +40 mV for each 10¹⁴/cm² (Suarez-Segovia et al., IEEE Electron Device Letters), and +0.12 V for 0.56 nm of its oxide (Zheng et al., IEEE Transactions on Electron Devices, 2022). No measured shift was compared for Zr.", "limits": "There is no silicon channel, gate metal or fixed charge, and the layer was put at the interface by hand. The potentials have no explicit long-range electrostatics. PET-MAD's energies favour large dipoles more than r²SCAN's do, so it probably exaggerates differences between layers. The slab's free faces can set its gap. The melt's height is fixed by an assumed volume for each oxide, which the added thickness mostly repeats.", "note": "This is one small glass. Its step scatters from glass to glass by 0.6 to 1.2 V, depending on the layer, so only the mean of many is a prediction. A state's shares are as the DFT code divides it among the atoms, and another division would give other shares.", "zero_of_the_shifts": "The blank only adds HfO₂ to HfO₂, which should shift nothing, yet its vacuum step lies 0.26 ± 0.05 V from that of the stack with no layer, for an unknown cause. So the zero of these shifts is unsure by about that much, and those from the blank were mostly more negative than the measured ones.", "threshold_shift_of_all_cells_V": {"mean": 0.092, "standard_error": 0.076, "cells": 128, "mean_from_the_stack_with_no_layer": 0.357}, "r2SCAN": {"vacuum_step_hafnia_less_silica_eV": -0.418, "slab_gap_eV": 3.413, "highest_filled_state_shares": {"O": 0.96, "Si": 0.0, "Hf": 0.04, "Al": 0.0, "Zr": 0.0}, "lowest_empty_state_shares": {"O": 0.29, "Si": 0.0, "Hf": 0.09, "Al": 0.0, "Zr": 0.61}, "threshold_shift_V": -1.17, "largest_force_left_eV_per_angstrom": 0.094, "dopants": {"Al": {"effective_coordination_number": 4.17, "oxygen_bond_angstrom": 1.771, "share_of_its_oxygens_on_Si": 0.41, "share_of_its_oxygens_on_Hf": 0.59}, "Zr": {"effective_coordination_number": 4.91, "oxygen_bond_angstrom": 2.071, "share_of_its_oxygens_on_Si": 0.39, "share_of_its_oxygens_on_Hf": 0.67}}, "Si_O_Si_bridges": 41, "oxygens_on_one_Si": 15, "O_O_bonds": 0}, "structure_from_the_learned_potentials": {"cell_angstrom": [10.5, 10.5, 29.0], "elements": "O Si O O Si O O O O O O O Si Si O O Si Si O O Si O O O O O O Si Si O Si Si O Si Si Si O Si O O O Si Si O O O O O Si Si O O Si Si O O O O O O Si O O O O Si O O O O Si O O O O Hf O O Hf O O O O O O O Hf O O O O O O Hf O O O O Hf O O O Hf Hf O O Hf Hf O O O O O O O O Hf O Hf O Hf Hf O Hf O Hf O Hf O Hf Hf O Hf O O Hf O Hf Hf O O Hf O Hf Al Zr O Al O Zr Al O O O O Al O Zr O O Zr O O O O O", "tags": "1110101000100111000001001001111110110001010111110001001000010100101100101222221122111122212121221122121111222111111212221222212121112121222112111111111111111111111111", "positions_angstrom": [[2.536, 5.454, 10.239], [4.397, 10.12, 11.903], [1.675, 2.193, 12.939], [10.174, 3.996, 5.364], [6.893, 1.291, 11.462], [6.128, 1.006, 5.842], [5.572, 1.462, 10.319], [4.032, 7.667, 8.465], [0.287, 7.834, 7.68], [8.171, 8.088, 8.029], [4.122, 3.331, 12.522], [9.475, 1.37, 5.755], [5.433, 10.312, 6.736], [3.394, 4.212, 9.675], [9.946, 8.691, 10.012], [3.295, 0.836, 11.95], [9.619, 8.668, 8.43], [2.504, 10.096, 6.998], [2.319, 4.42, 5.742], [2.261, 8.677, 6.196], [0.765, 8.012, 6.135], [6.918, 6.884, 10.123], [1.303, 0.606, 6.625], [10.314, 9.224, 5.524], [5.968, 5.319, 12.193], [5.412, 8.695, 6.418], [7.575, 3.194, 5.666], [2.259, 6.658, 11.266], [3.546, 3.009, 16.673], [4.933, 4.166, 10.204], [7.078, 6.398, 11.662], [0.689, 3.486, 13.511], [10.187, 4.338, 9.99], [4.936, 7.294, 7.161], [5.465, 3.862, 11.716], [2.946, 2.432, 11.867], [6.409, 2.52, 7.968], [6.594, 1.3, 9.029], [6.242, 6.45, 7.608], [2.653, 2.895, 10.358], [8.523, 5.543, 8.588], [10.399, 8.457, 11.547], [10.264, 0.127, 6.409], [7.859, 1.128, 10.059], [8.534, 5.808, 11.956], [5.93, 0.042, 12.282], [5.847, 6.174, 14.921], [0.338, 8.34, 17.045], [9.132, 2.937, 6.072], [0.816, 5.0, 5.996], [6.099, 10.469, 8.219], [2.294, 7.997, 10.365], [6.217, 2.586, 6.343], [9.75, 4.507, 8.462], [3.706, 9.343, 13.167], [9.269, 3.171, 7.676], [0.504, 5.069, 7.594], [4.152, 6.164, 6.284], [0.719, 6.55, 5.432], [4.427, 9.368, 10.492], [3.755, 4.588, 6.515], [3.308, 6.661, 12.459], [2.544, 9.824, 8.59], [3.454, 4.271, 8.079], [10.062, 5.984, 15.239], [7.463, 6.754, 8.601], [6.682, 2.827, 12.061], [8.119, 0.712, 12.557], [3.888, 0.28, 6.595], [4.923, 3.544, 6.016], [3.355, 8.736, 9.451], [9.679, 10.195, 7.872], [5.929, 0.758, 16.768], [2.721, 2.372, 21.616], [10.495, 2.364, 21.811], [4.125, 7.613, 22.106], [2.753, 0.615, 23.567], [8.004, 0.616, 23.568], [2.561, 8.129, 16.834], [4.391, 9.019, 17.234], [10.489, 5.86, 21.815], [7.999, 4.115, 23.582], [7.513, 4.591, 16.348], [9.404, 3.954, 19.911], [1.445, 1.916, 19.132], [9.187, 6.166, 17.636], [9.372, 4.111, 22.106], [2.749, 4.112, 23.577], [0.314, 0.609, 23.626], [3.638, 4.029, 19.917], [2.712, 5.858, 21.619], [2.607, 4.274, 17.114], [7.962, 5.858, 21.621], [3.037, 5.83, 19.371], [7.971, 2.374, 21.621], [10.495, 9.359, 21.807], [3.907, 7.552, 19.991], [8.463, 8.594, 15.11], [1.462, 2.363, 23.199], [8.001, 7.611, 23.572], [9.403, 7.915, 19.753], [5.56, 7.618, 23.636], [1.858, 0.006, 13.638], [9.867, 9.859, 16.097], [3.624, 2.064, 18.014], [6.264, 5.051, 18.655], [4.125, 4.115, 22.106], [6.713, 2.366, 23.203], [5.241, 9.363, 21.814], [7.906, 2.527, 18.147], [10.109, 3.623, 17.439], [1.0, 9.435, 12.254], [6.233, 9.384, 19.003], [0.024, 0.887, 17.25], [1.854, 9.853, 15.642], [0.31, 7.612, 23.631], [5.513, 5.62, 16.886], [5.565, 0.615, 23.629], [9.377, 7.609, 22.103], [5.558, 4.115, 23.635], [4.235, 9.42, 19.305], [4.13, 0.616, 22.102], [2.749, 7.611, 23.574], [6.709, 5.864, 23.206], [5.246, 2.367, 21.813], [0.701, 4.884, 16.52], [5.238, 5.866, 21.82], [8.159, 9.476, 19.5], [2.719, 9.362, 21.618], [8.138, 4.579, 18.455], [6.35, 9.286, 16.704], [3.857, 6.499, 17.641], [1.461, 9.359, 23.198], [8.148, 1.219, 15.269], [7.971, 9.362, 21.619], [9.977, 2.22, 18.974], [0.307, 4.11, 23.632], [9.382, 0.611, 22.101], [6.711, 9.363, 23.2], [9.231, 0.579, 19.913], [5.893, 8.989, 14.732], [1.457, 5.859, 23.203], [4.006, 0.744, 20.046], [2.029, 0.811, 17.342], [9.092, 1.449, 13.817], [4.619, 7.382, 13.856], [9.668, 3.001, 13.473], [10.29, 7.301, 18.385], [10.405, 0.324, 14.281], [8.233, 6.445, 15.686], [10.104, 5.252, 11.449], [2.363, 9.632, 18.38], [0.569, 6.878, 11.561], [3.123, 7.343, 15.167], [5.043, 3.558, 16.29], [3.095, 2.302, 19.765], [0.898, 4.609, 12.422], [6.936, 2.329, 16.434], [8.353, 9.685, 17.481], [9.071, 8.524, 12.43], [7.49, 9.287, 13.375], [6.802, 7.265, 17.023], [2.842, 1.86, 15.737], [6.525, 7.686, 12.549], [1.322, 6.371, 18.354], [1.213, 3.829, 14.963]]}, "structure_after_r2SCAN": {"cell_angstrom": [10.5, 10.5, 29.0], "elements": "O Si O O Si O O O O O O O Si Si O O Si Si O O Si O O O O O O Si Si O Si Si O Si Si Si O Si O O O Si Si O O O O O Si Si O O Si Si O O O O O O Si O O O O Si O O O O Si O O O O Hf O O Hf O O O O O O O Hf O O O O O O Hf O O O O Hf O O O Hf Hf O O Hf Hf O O O O O O O O Hf O Hf O Hf Hf O Hf O Hf O Hf O Hf Hf O Hf O O Hf O Hf Hf O O Hf O Hf Al Zr O Al O Zr Al O O O O Al O Zr O O Zr O O O O O", "tags": "1110101000100111000001001001111110110001010111110001001000010100101100101222221122111122212121221122121111222111111212221222212121112121222112111111111111111111111111", "positions_angstrom": [[2.513, 5.417, 10.228], [4.39, 10.079, 11.9], [1.631, 2.145, 12.846], [10.174, 3.996, 5.364], [6.881, 1.255, 11.449], [6.128, 1.006, 5.842], [5.563, 1.438, 10.306], [4.032, 7.667, 8.465], [0.287, 7.834, 7.68], [8.171, 8.088, 8.029], [4.09, 3.294, 12.502], [9.475, 1.37, 5.755], [5.433, 10.312, 6.736], [3.385, 4.185, 9.668], [9.952, 8.686, 10.008], [3.308, 0.805, 11.952], [9.619, 8.668, 8.43], [2.504, 10.096, 6.998], [2.319, 4.42, 5.742], [2.261, 8.677, 6.196], [0.765, 8.012, 6.135], [6.908, 6.871, 10.114], [1.303, 0.606, 6.625], [10.314, 9.224, 5.524], [5.962, 5.278, 12.169], [5.412, 8.695, 6.418], [7.575, 3.194, 5.666], [2.243, 6.632, 11.242], [3.532, 2.887, 16.506], [4.921, 4.136, 10.199], [7.063, 6.365, 11.646], [0.622, 3.402, 13.424], [10.181, 4.327, 9.987], [4.936, 7.294, 7.161], [5.445, 3.821, 11.711], [2.927, 2.388, 11.828], [6.409, 2.52, 7.968], [6.594, 1.3, 9.029], [6.242, 6.45, 7.608], [2.654, 2.849, 10.316], [8.523, 5.543, 8.588], [10.411, 8.448, 11.543], [10.264, 0.127, 6.409], [7.858, 1.136, 10.048], [8.52, 5.785, 11.948], [5.921, 0.004, 12.265], [5.841, 6.089, 14.854], [0.317, 8.253, 16.972], [9.132, 2.937, 6.072], [0.816, 5.0, 5.996], [6.099, 10.469, 8.219], [2.276, 7.965, 10.336], [6.217, 2.586, 6.343], [9.75, 4.507, 8.462], [3.711, 9.294, 13.156], [9.269, 3.171, 7.676], [0.504, 5.069, 7.594], [4.152, 6.164, 6.284], [0.719, 6.55, 5.432], [4.415, 9.342, 10.484], [3.755, 4.588, 6.515], [3.303, 6.629, 12.421], [2.544, 9.824, 8.59], [3.454, 4.271, 8.079], [10.022, 5.85, 15.114], [7.463, 6.754, 8.601], [6.65, 2.78, 12.072], [8.105, 0.648, 12.51], [3.888, 0.28, 6.595], [4.923, 3.544, 6.016], [3.341, 8.724, 9.446], [9.679, 10.195, 7.872], [5.919, 0.648, 16.732], [2.724, 2.276, 21.51], [10.498, 2.268, 21.705], [4.128, 7.518, 22.0], [2.756, 0.519, 23.461], [8.008, 0.52, 23.462], [2.551, 7.99, 16.818], [4.385, 8.886, 17.188], [10.492, 5.764, 21.71], [8.002, 4.019, 23.476], [7.506, 4.48, 16.261], [9.417, 3.862, 19.82], [1.453, 1.812, 19.045], [9.213, 6.049, 17.524], [9.375, 4.015, 22.001], [2.752, 4.016, 23.471], [0.318, 0.513, 23.52], [3.631, 3.93, 19.798], [2.716, 5.762, 21.513], [2.596, 4.16, 16.915], [7.966, 5.762, 21.515], [3.032, 5.739, 19.305], [7.975, 2.278, 21.515], [10.499, 9.263, 21.702], [3.908, 7.452, 19.894], [8.458, 8.49, 15.055], [1.466, 2.267, 23.093], [8.005, 7.516, 23.466], [9.4, 7.802, 19.657], [5.564, 7.522, 23.53], [1.877, -0.009, 13.648], [9.856, 9.777, 16.026], [3.587, 1.979, 17.875], [6.271, 4.911, 18.559], [4.128, 4.019, 22.0], [6.717, 2.27, 23.098], [5.245, 9.267, 21.709], [7.925, 2.415, 18.047], [10.114, 3.533, 17.382], [1.024, 9.408, 12.244], [6.233, 9.269, 18.935], [0.008, 0.79, 17.186], [1.833, 9.747, 15.591], [0.314, 7.516, 23.525], [5.515, 5.491, 16.812], [5.568, 0.519, 23.523], [9.38, 7.514, 21.998], [5.561, 4.019, 23.529], [4.235, 9.329, 19.243], [4.134, 0.521, 21.997], [2.753, 7.515, 23.468], [6.712, 5.768, 23.101], [5.249, 2.271, 21.708], [0.67, 4.783, 16.422], [5.242, 5.77, 21.714], [8.162, 9.367, 19.416], [2.723, 9.266, 21.512], [8.155, 4.466, 18.354], [6.348, 9.168, 16.676], [3.863, 6.36, 17.571], [1.465, 9.263, 23.093], [8.143, 1.07, 15.193], [7.975, 9.266, 21.513], [9.986, 2.11, 18.905], [0.311, 4.014, 23.527], [9.385, 0.515, 21.995], [6.715, 9.267, 23.095], [9.235, 0.467, 19.822], [5.887, 8.916, 14.7], [1.461, 5.763, 23.097], [4.027, 0.672, 19.931], [2.017, 0.703, 17.257], [9.091, 1.373, 13.755], [4.603, 7.33, 13.84], [9.603, 2.923, 13.308], [10.279, 7.2, 18.285], [10.422, 0.298, 14.237], [8.209, 6.338, 15.574], [10.093, 5.241, 11.446], [2.362, 9.54, 18.303], [0.56, 6.858, 11.547], [3.107, 7.258, 15.121], [5.041, 3.428, 16.164], [3.103, 2.209, 19.652], [0.878, 4.592, 12.419], [6.926, 2.202, 16.362], [8.344, 9.593, 17.408], [9.079, 8.498, 12.418], [7.48, 9.242, 13.352], [6.799, 7.142, 16.957], [2.851, 1.706, 15.578], [6.517, 7.649, 12.526], [1.349, 6.318, 18.25], [1.085, 3.627, 14.914]]}, "run_times": ["melt and quench of 2 cells with the learned potential PET-MAD, 64 runs (166 atoms): 2,160 to 4,729 s each on 4 vCPUs (Intel Xeon).", "r²SCAN relaxation, 128 runs (166 atoms): 83 to 837 s each on 16 vCPUs (AMD EPYC, Intel Xeon).", "HSE06 single point, 4 runs (166 atoms): 379 to 714 s each on 16 vCPUs (AMD EPYC, Intel Xeon)."]}